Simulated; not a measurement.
{"material": "amorphous MgAl₂O₄", "defect": "Y in place of Al", "method": "These results are calculated by density functional theory, in the hybrid HSE06 unless a key names another functional. The film is modelled by 6 periodic cells, with no surface, which were chosen from 8 for a low energy and a wide gap. First the learned potential PET-MAD-S 1.6 quenched them from the melt at about 60 K/ps, with springs to keep hot anions from pairing. r²SCAN then aged each by keeping whichever of over 100 local disturbances lowered it, and r²SCAN+rVV10 relaxed it to zero stress. Plain r²SCAN then relaxed its atoms once more. Each site is a random Al atom of a cell. The film only relaxes about the defect, and isn't melted or annealed with it, so an impurity that was there during growth may be bonded otherwise. Our plane-wave PAW DFT code relaxed each charge at fixed volume and spin, first in r²SCAN (500 eV) from distorted starts and from the neighbouring charges' structures, and then in HSE06 (450 eV) from the best of those, at the k-point (¼, ¼, ¼), with Γ too for the band edges. Spin–orbit coupling and zero-point motion are left out. Charged cells have Kumagai and Oba's correction, and vertical levels that of Gake et al., both in our own code, with the film's dielectric constants from perturbation theory in r²SCAN, at Γ in one to three of its cells.", "known_error": "In our tests, mostly on vacancies, H and main-group guests in oxides and nitrides, a site's thermodynamic level in HSE06 moved by 0.05 eV in VASP at the same structures (root mean square), by 0.2 in a cell four times as large, and by 0.2 with 60% more starts, which moved a mean of six sites by 0.1. Most hardly moved, and a few by 1 eV or more. Those starts moved HSE06's vertical levels by 0.4 eV, and formation energies in both HSE06 and r²SCAN by 0.2, apart from two sites in Si₃N₄. Where we compared them, HSE06's gaps of such cells lay from about 1.5 eV under measured ones (SiO₂ and AlN) to about 1 over (Nb₂O₅), so whether a level near an edge is in a real film's gap isn't settled.", "check_against_measurements": "In HSE06, eleven vertical levels in amorphous oxides were 0.9 eV from measured absorption, photoemission and detrapping energies (root mean square), which misses our bar of 0.6, though an absorption also has the attraction that these leave out. The error in a change was 1.2 eV, against 2.1 for predicting none. HSE06's thermodynamic levels in two silicate glasses failed against redox potentials in melts: under 80% of pairs were in order, and changes were worse than predicting none. A melt compensates each charge and these cells don't, and the errors follow the defect's charge, by about 1 eV for each unit.", "definitions": "A level is the Fermi level at which two relaxed charges are equal in energy, whatever barrier lies between them. A vertical level keeps the atoms of its first charge, and has no attraction between electron and hole. Each method's edges are its own highest filled and lowest empty levels of the same cell with nothing added. They can be tail states, and they and the film's own traps can lie on the miscoordinated atoms that a fast quench leaves. U is the level at which a charge gains an electron less that at which it loses one. It is given only at sites where every carrier is on or beside the defect, and the spin on the Y changes in both steps with no bond between anions made or broken, so its mean needn't be the difference of the mean levels. A carrier counts as spread if under about half of it lies in a sphere of 15 atoms' volume. So small a cell can't hold a shallow, hydrogen-like state. A state with no unpaired electron is spin-restricted. Each method has its own state of each charge, which is the lowest that it found, except that one with a spread carrier has to be 0.7 eV lower to count, and one with a carrier trapped elsewhere 0.5 eV. Charges that weren't tried can be lower, as the film itself can trap further carriers. A bond is any contact within 0.45 Å of the covalent radii's sum that no third atom bridges at over 80°. Formation energies have the Fermi level at the method's own valence edge, and exchange atoms with hcp Y and fcc Al. They leave out what the glass itself gained, where undoing the defect shows a gain. If the Y held all the change, its formal valence would be the charge plus 3. An atom's spin or share is that in its Voronoi cell.", "charges_tried": ["+1", "0", "−1"], "site": "4 of 6", "place_angstrom": [9.54, 8.55, 4.09], "bonds_of_the_Al_that_was_there_in_r2scan": "O at 1.80, O at 1.81, O at 1.85, O at 1.85, O at 1.91 Å", "the_host_cells_atoms_by_number_of_bonds_in_r2scan": {"Al": {"4": 17, "5": 12, "6": 1}, "Mg": {"4": 2, "5": 10, "6": 3}, "O": {"3": 31, "4": 28, "5": 1}}, "structure_before_relaxing_made_from_the_r2scan_host": {"lattice_angstrom": [[10.444, 0.222, -0.094], [0.224, 10.214, -0.147], [-0.093, -0.145, 10.696]], "positions_angstrom": {"Al1": [1.56, 7.45, 5.1], "Al2": [9.04, 6.85, 1.68], "Al3": [9.81, 1.46, 1.77], "Al4": [3.2, 3.42, 0.84], "Al5": [8.44, 3.86, 2.87], "Al6": [8.09, 1.88, 8.45], "Al7": [9.81, 1.36, 4.62], "Al8": [7.35, 6.23, 4.12], "Al9": [9.14, 6.56, 6.67], "Al10": [1.12, 4.91, 5.64], "Al11": [6.88, 1.6, 2.47], "Al12": [9.56, 4.02, 7.74], "Al13": [4.34, 8.57, 5.95], "Al14": [4.89, 1.39, 5.29], "Al15": [9.99, 6.61, 9.59], "Al16": [1.63, 2.19, 6.66], "Al17": [5.8, 3.65, 0.7], "Al18": [0.41, 9.26, 9.66], "Al19": [5.21, 4.76, 3.37], "Al20": [2.48, 5.48, 3.13], "Al21": [4.63, 5.59, 9.39], "Al22": [2.87, 0.14, 8.32], "Al23": [5.43, 0.89, 10.17], "Al24": [2.09, 7.3, 8.08], "Al25": [6.61, 6.91, 7.16], "Al26": [8.11, 9.04, 8.88], "Al27": [4.19, 0.54, 2.51], "Al28": [6.11, 6.61, 1.08], "Al29": [0.45, 1.93, 9.69], "Mg30": [7.06, 9.34, 1.25], "Mg31": [1.3, 8.36, 2.09], "Mg32": [10.09, 9.68, 6.64], "Mg33": [7.19, 3.07, 5.45], "Mg34": [5.02, 8.3, 9.54], "Mg35": [2.17, 4.36, 9.06], "Mg36": [2.09, 2.47, 3.36], "Mg37": [4.05, 5.4, 6.24], "Mg38": [6.93, 9.64, 4.4], "Mg39": [0.44, 4.18, 1.06], "Mg40": [4.25, 7.99, 2.67], "Mg41": [4.82, 2.73, 8.03], "Mg42": [2.34, 0.21, 0.55], "Mg43": [2.3, 10.03, 4.06], "Mg44": [2.82, 6.97, 0.18], "O45": [9.09, 5.72, 8.35], "O46": [3.42, 5.05, -0.1], "O47": [1.19, 6.08, 9.14], "O48": [3.03, 9.58, 2.22], "O49": [10.14, 7.71, 5.7], "O50": [7.15, 3.19, 1.75], "O51": [6.05, 5.21, 0.01], "O52": [2.13, 6.29, 6.5], "O53": [0.07, 0.75, 0.32], "O54": [0.87, 3.11, 7.97], "O55": [8.77, 2.72, 4.21], "O56": [1.8, 3.33, 5.32], "O57": [7.84, 7.93, 4.11], "O58": [1.18, 5.92, 4.21], "O59": [5.8, 6.38, 2.85], "O60": [5.37, 2.8, 6.18], "O61": [1.35, 0.5, 9.12], "O62": [10.02, 5.01, 6.24], "O63": [6.7, 9.49, 9.87], "O64": [6.29, 1.48, 4.11], "O65": [3.06, 1.74, 1.6], "O66": [0.76, 8.47, 8.05], "O67": [2.63, 6.87, 2.15], "O68": [5.97, 6.66, 8.73], "O69": [1.65, 8.66, 0.1], "O70": [5.64, 9.43, 2.85], "O71": [3.16, 1.57, 7.33], "O72": [8.26, 0.61, 2.05], "O73": [6.42, 1.73, 8.91], "O74": [8.63, 5.62, 2.92], "O75": [0.89, 8.78, 4.16], "O76": [5.43, 9.94, 5.75], "O77": [9.87, 8.18, 2.36], "O78": [3.94, -0.04, 9.73], "O79": [4.83, 7.7, 0.66], "O80": [3.22, 8.86, 7.28], "O81": [6.76, 4.44, 4.1], "O82": [4.64, 3.85, 2.01], "O83": [7.59, 6.01, 5.95], "O84": [9.02, 10.15, 4.85], "O85": [0.5, 1.07, 3.29], "O86": [0.56, 0.92, 6.05], "O87": [10.03, 6.04, 0.49], "O88": [8.81, 0.24, 8.41], "O89": [9.7, 3.21, 1.79], "O90": [2.01, 4.08, 2.23], "O91": [7.96, 8.05, 7.43], "O92": [8.31, 2.92, 7.04], "O93": [5.66, 0.99, 1.31], "O94": [7.58, 7.48, 1.01], "O95": [4.03, 4.53, 8.05], "O96": [3.52, 1.23, 4.17], "O97": [3.22, 8.22, 4.66], "O98": [5.18, 7.06, 6.16], "O99": [3.52, 7.06, 9.07], "O100": [1.53, 3.05, 10.5], "O101": [9.43, 8.31, 9.82], "O102": [4.6, 2.6, 10.32], "O103": [3.79, 5.1, 4.29], "O104": [9.31, 2.89, 9.31], "Y105": [9.54, 8.55, 4.09]}}, "gap_in_hse06_ev": 5.07, "gap_in_r2scan_ev": 3.99, "levels": [{"charges": "+1/0", "above_valence_edge_in_hse06_ev": 0.96, "below_conduction_edge_in_hse06_ev": 4.11, "above_valence_edge_in_r2scan_ev": 0.22, "notes_on_hse06": ["Here a carrier lies mainly on the film's atoms beyond the defect's first neighbours at charge +1, in a trap that the film has anyway or that the defect made."]}, {"charges": "0/−1", "above_valence_edge_in_hse06_ev": 5.51, "below_conduction_edge_in_hse06_ev": -0.44, "above_valence_edge_in_r2scan_ev": 4.6, "notes_on_hse06": ["Here it lies above the conduction edge, so charge −1 is at best metastable.", "Here a carrier lies mainly on the film's atoms beyond the defect's first neighbours at charge −1, in a trap that the film has anyway or that the defect made."]}], "states_in_hse06": [{"charge": "+1", "unpaired_electrons": 1, "carriers": "some trapped elsewhere in the film", "lowest_of_the_charges_tried_at_fermi_levels": "below 0.96 eV", "formation_energy_in_r2scan_ev": 0.26, "correction_included_in_hse06_ev": 0.38, "bonds_of_the_added_Y": "O at 2.11, O at 2.12, O at 2.16, O at 2.27, O at 2.27, O at 2.90 Å", "atoms_with_most_spin": [{"atom": "O70", "spin": 0.72, "from_the_added_atom_angstrom": 3.9, "bonds": "Al at 1.85, Mg at 1.93, Mg at 2.10 Å"}, {"atom": "O48", "spin": 0.23, "from_the_added_atom_angstrom": 4.6, "bonds": "Al at 1.92, Mg at 2.04, Mg at 2.12, Mg at 2.13, Mg at 2.15 Å"}], "other_minima": [{"uncorrected_energy_over_this_in_hse06_ev": 0.73, "unpaired_electrons": 1, "carriers": "on or beside the defect"}], "unpaired_electrons_tried_in_either_method": [1], "starts": {"HSE06": 3, "r²SCAN": 11}, "largest_force_ev_per_angstrom": 0.037, "relaxed_positions_of_atoms_that_moved_over_0.15_angstrom": {"Al1": [1.35, 7.45, 5.11], "Al2": [8.94, 6.73, 1.48], "Al3": [9.85, 1.55, 1.94], "Al7": [9.73, 1.58, 4.88], "Al8": [7.2, 6.3, 4.06], "Al9": [9.18, 6.43, 6.48], "Al15": [9.88, 6.52, 9.51], "Al24": [1.98, 7.11, 8.15], "Al27": [4.2, 0.74, 2.76], "Al29": [0.42, 1.82, 9.95], "Mg30": [6.33, 9.13, 0.94], "Mg32": [10.23, 9.72, 6.7], "Mg33": [7.27, 3.43, 5.6], "Mg34": [4.85, 8.31, 9.21], "Mg38": [7.31, 9.36, 5.66], "Mg40": [4.1, 7.86, 3.05], "Mg42": [2.54, 0.15, 0.64], "Mg43": [2.15, 10.07, 4.18], "O45": [9.07, 5.73, 8.16], "O47": [1.1, 5.99, 9.22], "O49": [10.15, 7.76, 5.86], "O53": [0.06, 0.73, 0.51], "O54": [0.99, 3.37, 7.79], "O55": [8.63, 2.8, 4.27], "O57": [7.49, 8.02, 4.24], "O60": [5.54, 2.7, 6.14], "O62": [9.95, 4.91, 6.05], "O63": [6.58, 9.44, 9.67], "O64": [5.71, 1.5, 3.65], "O66": [0.98, 8.52, 8.06], "O70": [5.31, 9.34, 2.77], "O72": [8.38, 0.64, 2.36], "O74": [8.5, 5.7, 2.88], "O75": [0.84, 8.71, 3.97], "O77": [10.04, 7.96, 1.84], "O78": [3.88, 0.05, 9.89], "O79": [4.87, 7.76, 0.49], "O80": [3.66, 8.98, 7.55], "O84": [8.95, 10.41, 5.23], "O85": [0.42, 1.14, 3.51], "O87": [9.68, 5.76, 0.26], "O91": [7.67, 8.26, 7.29], "O93": [5.8, 0.86, 1.17], "O94": [7.46, 7.55, 1.13], "O96": [3.35, 1.21, 4.39], "O97": [3.06, 8.29, 4.89], "O99": [3.47, 6.9, 9.02], "O101": [9.43, 8.25, 9.65], "Y105": [9.18, 9.03, 3.44]}}, {"charge": "0", "unpaired_electrons": 0, "lowest_of_the_charges_tried_at_fermi_levels": "above 0.96 eV", "formation_energy_in_r2scan_ev": 0.48, "bonds_of_the_added_Y": "O at 2.11, O at 2.12, O at 2.13, O at 2.22, O at 2.29 Å", "other_minima": [{"uncorrected_energy_over_this_in_hse06_ev": 0.07, "unpaired_electrons": 0}], "unpaired_electrons_tried_in_either_method": [0], "starts": {"HSE06": 4, "r²SCAN": 11}, "largest_force_ev_per_angstrom": 0.028, "relaxed_positions_of_atoms_that_moved_over_0.15_angstrom": {"Al1": [1.3, 7.49, 5.14], "Al2": [8.96, 6.74, 1.5], "Al3": [9.9, 1.63, 2.04], "Al7": [9.7, 1.6, 4.94], "Al8": [7.19, 6.3, 4.07], "Al9": [9.13, 6.42, 6.53], "Al15": [9.88, 6.48, 9.53], "Al18": [0.53, 9.12, 9.62], "Al22": [2.88, 0.22, 8.53], "Al24": [1.98, 7.04, 8.12], "Al27": [4.14, 0.63, 2.83], "Al29": [0.41, 1.81, 10.0], "Mg30": [6.41, 9.21, 0.91], "Mg32": [10.25, 9.7, 6.68], "Mg33": [7.26, 3.5, 5.64], "Mg34": [4.84, 8.3, 9.23], "Mg38": [7.29, 9.35, 5.67], "Mg40": [4.25, 8.05, 2.52], "Mg42": [2.42, 0.2, 0.73], "Mg43": [2.08, 10.06, 4.23], "O45": [9.06, 5.68, 8.2], "O47": [1.11, 5.97, 9.25], "O48": [2.92, 9.61, 2.42], "O49": [10.15, 7.72, 5.95], "O52": [2.07, 6.14, 6.57], "O53": [0.17, 0.81, 0.65], "O54": [0.96, 3.34, 7.84], "O55": [8.63, 2.85, 4.33], "O57": [7.54, 7.97, 4.32], "O60": [5.53, 2.73, 6.14], "O62": [9.94, 4.91, 6.08], "O63": [6.55, 9.38, 9.6], "O64": [5.63, 1.65, 3.59], "O65": [3.16, 1.77, 1.77], "O66": [1.07, 8.51, 8.02], "O70": [5.5, 9.49, 2.59], "O71": [3.16, 1.64, 7.54], "O72": [8.42, 0.73, 2.46], "O74": [8.53, 5.74, 2.91], "O75": [0.73, 8.71, 4.0], "O77": [10.02, 8.01, 1.82], "O78": [3.85, 0.06, 10.01], "O79": [4.86, 7.72, 0.51], "O80": [3.84, 9.07, 7.64], "O84": [8.93, 10.4, 5.26], "O85": [0.44, 1.22, 3.61], "O86": [0.59, 0.96, 6.2], "O87": [9.73, 5.75, 0.3], "O89": [9.75, 3.35, 1.98], "O91": [7.7, 8.19, 7.27], "O93": [6.15, 0.99, 0.96], "O96": [3.33, 1.18, 4.45], "O97": [2.87, 8.41, 5.15], "O99": [3.46, 6.9, 9.01], "O101": [9.46, 8.22, 9.59], "Y105": [9.1, 9.07, 3.41]}}, {"charge": "−1", "unpaired_electrons": 1, "carriers": "some trapped elsewhere in the film", "formation_energy_in_r2scan_ev": 5.08, "correction_included_in_hse06_ev": 0.01, "bonds_of_the_added_Y": "O at 2.10, O at 2.12, O at 2.13, O at 2.19, O at 2.27 Å", "atoms_with_most_spin": [{"atom": "Al25", "spin": 0.24, "from_the_added_atom_angstrom": 5.2, "bonds": "O at 1.72, O at 1.78, O at 1.84, O at 1.90 Å"}, {"atom": "Mg33", "spin": 0.12, "from_the_added_atom_angstrom": 5.4, "bonds": "O at 1.96, O at 1.99, O at 2.05, O at 2.09, O at 2.36 Å"}, {"atom": "Mg37", "spin": 0.11, "from_the_added_atom_angstrom": 6.9, "bonds": "O at 2.01, O at 2.02, O at 2.05, O at 2.10 Å"}], "other_minima": [{"uncorrected_energy_over_this_in_hse06_ev": 0.13, "unpaired_electrons": 1}, {"uncorrected_energy_over_this_in_hse06_ev": 0.23, "unpaired_electrons": 1, "carriers": "some spread over the cell"}], "unpaired_electrons_tried_in_either_method": [1], "starts": {"HSE06": 3, "r²SCAN": 11}, "largest_force_ev_per_angstrom": 0.029, "relaxed_positions_of_atoms_that_moved_over_0.15_angstrom": {"Al1": [1.35, 7.48, 5.16], "Al2": [8.94, 6.79, 1.5], "Al3": [9.88, 1.69, 2.16], "Al5": [8.29, 3.97, 2.98], "Al6": [8.19, 1.75, 8.37], "Al7": [9.56, 1.71, 5.19], "Al8": [7.21, 6.34, 4.05], "Al9": [9.15, 6.46, 6.57], "Al12": [9.68, 3.94, 7.71], "Al15": [9.87, 6.42, 9.52], "Al18": [0.52, 9.07, 9.59], "Al22": [2.87, 0.19, 8.56], "Al23": [5.48, 0.9, 10.0], "Al24": [2.0, 7.02, 8.11], "Al25": [6.53, 6.57, 7.13], "Al26": [8.06, 8.91, 8.8], "Al27": [4.09, 0.64, 2.83], "Al29": [0.38, 1.82, 10.05], "Mg30": [6.39, 9.21, 0.9], "Mg32": [10.27, 9.67, 6.69], "Mg33": [7.19, 3.62, 5.72], "Mg34": [4.84, 8.29, 9.22], "Mg36": [2.06, 2.51, 3.55], "Mg38": [7.28, 9.21, 5.73], "Mg42": [2.35, 0.22, 0.74], "Mg43": [2.04, 10.08, 4.27], "O45": [9.0, 5.61, 8.23], "O47": [1.07, 5.93, 9.15], "O48": [2.87, 9.63, 2.42], "O49": [10.22, 7.72, 6.0], "O53": [0.19, 0.9, 0.77], "O54": [0.96, 3.25, 7.93], "O55": [8.54, 2.88, 4.36], "O57": [7.54, 8.03, 4.23], "O59": [5.69, 6.42, 2.76], "O60": [5.52, 2.68, 6.13], "O61": [1.25, 0.46, 9.32], "O63": [6.56, 9.37, 9.56], "O64": [5.59, 1.65, 3.56], "O65": [3.13, 1.78, 1.77], "O66": [1.13, 8.52, 8.02], "O70": [5.45, 9.51, 2.56], "O71": [3.17, 1.61, 7.58], "O72": [8.4, 0.77, 2.48], "O73": [6.49, 1.68, 8.73], "O74": [8.5, 5.76, 2.88], "O75": [0.74, 8.7, 4.03], "O77": [9.97, 8.08, 1.84], "O78": [3.86, 0.05, 10.02], "O80": [3.83, 9.05, 7.63], "O83": [7.64, 5.93, 5.82], "O84": [8.89, 10.39, 5.36], "O85": [0.38, 1.26, 3.75], "O86": [0.6, 0.94, 6.28], "O87": [9.76, 5.79, 0.35], "O88": [8.88, 0.09, 8.47], "O89": [9.72, 3.4, 2.06], "O91": [7.76, 8.0, 7.29], "O92": [8.64, 2.68, 6.91], "O93": [6.18, 0.98, 0.92], "O96": [3.32, 1.17, 4.46], "O97": [2.91, 8.4, 5.11], "O99": [3.43, 6.9, 9.05], "O101": [9.48, 8.15, 9.59], "Y105": [9.13, 9.17, 3.46]}}]}